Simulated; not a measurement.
{"formula": "Co2IrSi", "space_group": "F-43m", "property": "Mössbauer parameters", "of": {"nucleus": "193Ir"}, "method": {"name": "r²SCAN", "program": "dft", "known_error": "These runs use the DFT code's usual PAW data, as the ground state did."}, "notes": ["The hyperfine field rests on the calculated magnetic order, leaves out its orbital and dipolar parts, which can be as large, and isn't given as a value. It has hardly been tested at this nucleus, and may be several times off.", "Spin–orbit coupling is left out, which can move the gradients at and beside Ir. In our tests it moved some heavy elements' by next to nothing, and Bi's in Bi₂Se₃ by over half.", "The gradients are those of the magnetic state, whose order, uneven filling of the orbitals or slight distortion can give a site a gradient or an asymmetry that the structure's symmetry forbids.", "The remaining notes are on the crystal's structure and ground state.", "r²SCAN puts the magnetic metals Cr, Fe and Co too low in energy beside many of their compounds, so one that has been made can seem unstable, most of all where that element is among its competing phases.", "r²SCAN can give a metal moments that are too large, or that the real one lacks, and can choose the wrong order."], "caution": "The crystal's structure or ground state is in some doubt; see the notes after the results.", "values": {"sites": {"Ir": {"isomer_shift_mm_per_s": 0.42, "quadrupole_splitting_mm_per_s": 0.01, "Vzz_1e21_V_per_m2": 0.049, "asymmetry": 0, "Vzz_axis": "along ⟨100⟩", "contact_hyperfine_field_T": null}}}, "structure": {"cell": {"a": 5.752}, "sites": [["Co", "4a", 0, 0, 0], ["Co", "4c", 0.25, 0.25, 0.25], ["Ir", "4b", 0.5, 0.5, 0.5], ["Si", "4d", 0.75, 0.75, 0.75]], "relaxed_in": "r²SCAN", "starting_structure": "a calculated one from the Alexandria database"}, "ground_state": {"method": "r²SCAN", "program": "dft", "energy_above_hull_meV_per_atom": 76, "magnetic_order": "ferromagnetic"}, "notes_on_the_results": {"notes": ["The parameters are for atoms at rest. Velocities are for the γ ray of 73 keV. The splitting has the sign of eQVzz, for the ground level's tabulated quadrupole moment Q of +751 mb (Stone, IAEA, INDC(NDS)-0833, 2021).", "At Ir the calculation gives a contact hyperfine field of −38.9 T, counted as positive along the crystal's net spin moment.", "By Löwdin's projections in the DFT code, Ir's d orbitals hold 8.16 electrons, and dxy + dx²−y² − (dxz + dyz)/2 − dz² is 0.00, with z along the axis of Vzz. These counts move charge from anions to cations, so they compare only between sites with like neighbours, and to about 0.03 electron. A positive imbalance makes Vzz more positive, but uneven p orbitals, which aren't counted, often outweigh it.", "The isomer shift is against Ir metal, from the density at the nucleus by a straight line that is fitted to the measured shifts of 7 sites. So few sites make the known error itself unsure, and five of them are complex ions, which we calculated in salts of our own choice.", "The structure's symmetry would allow no gradient at Ir, but the calculated crystal lies slightly off that symmetry, by too little to be shown.", "The remaining notes are on the crystal's structure and ground state.", "The crystal's relaxation moved far from the starting structure.", "The crystal's relaxation began in space group I-4m2 with 4 atoms in the primitive cell, and ended within 0.03 Å of the higher symmetry of space group F-43m."]}, "run_times": {"this_property": ["r²SCAN single point with electric field gradients (4 atoms, 28×28×28 k-mesh, spin-polarised): 72 s on 16 vCPUs (Intel Xeon).", "r²SCAN single point with electric field gradients on a coarser k-mesh as a check (4 atoms, 20×20×20 k-mesh, spin-polarised): 2.1 min on 4 vCPUs (Intel Xeon).", "r²SCAN single point (4 atoms, 4,500 k-points, spin-polarised): 3.0 min on 4 vCPUs (Intel Xeon).", "Together these used 40 vCPU-minutes."]}}